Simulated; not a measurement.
{"formula": "Co2IrAl4", "space_group": "R-3m", "property": "plasma frequency and Fermi velocity", "method": {"name": "r²SCAN", "program": "The DFT code and BoltzTraP2 26.3.1", "known_error": "In our tests on 28 metals, its plasma frequencies missed the measured ones by 13% in the median and were mostly too high, most of all in the magnets Fe and FeSn, at 1.7 and 2.6 times the measured."}, "notes": ["BoltzTraP2 interpolated the bands from 2194 irreducible k-points. The sums over the Fermi surface are at 300 K, without spin–orbit coupling, averaged over magnetic domains. The plasma frequency is Drude's, unscreened. All electrons are taken to have one mean free path λ, which isn't calculated. Correlations that make electrons heavier are left out.", "These are the figures of the magnetic order that is given, and can change much with that order.", "The remaining notes are on the crystal's structure and ground state.", "r²SCAN puts the magnetic metals Cr, Fe and Co too low in energy beside many of their compounds, so one that has been made can seem unstable, most of all where that element is among its competing phases."], "caution": "The crystal's structure or ground state is in some doubt; see the notes after the results.", "values": {"plasma_frequency_eV": 3.39, "rms_fermi_velocity_1e5_m_per_s": 3.16, "resistivity_times_mean_free_path_1e-16_ohm_m2": 15.9, "lowest_plasma_frequency_eV": 2.43, "highest_plasma_frequency_eV": 3.79, "resistivity_times_mean_free_path_along_best_axis_1e-16_ohm_m2": 13.1, "resistivity_times_mean_free_path_along_worst_axis_1e-16_ohm_m2": 28.2}, "structure": {"cell": {"a": 4.085, "c": 19.48}, "sites": [["Co", "6c", 0, 0, 0.2537], ["Ir", "3a", 0, 0, 0], ["Al", "6c", 0, 0, 0.1307], ["Al", "6c", 0, 0, 0.3836]], "relaxed_in": "r²SCAN", "starting_structure": "a calculated one from the Alexandria database"}, "ground_state": {"method": "r²SCAN", "program": "dft", "energy_above_hull_meV_per_atom": 136, "magnetic_order": "antiferromagnetic", "kind_of_order_is_decided_in_this_method": false}, "notes_on_the_results": {"notes": ["The plasma frequency is 3.79 eV in the ab plane and 2.43 along c, with a root mean square of 3.39. On their own k-mesh, these sums have 0.59 states per eV and atom at the Fermi level.", "The resistivity times λ is 13.1 × 10⁻¹⁶ Ω m² in the ab plane and 28.2 along c, with a harmonic mean of 15.9.", "The remaining notes are on the crystal's structure and ground state.", "The magnetic order is undecided, since the lowest states are too close to rank with confidence. DFT often gives a metal weak moments that the real one lacks, so this one's may not be real."]}, "run_times": {"this_property": ["r²SCAN single point with band energies, 11 runs (14 atoms, 432 k-points, spin-polarised): from 21 s to 59 s (both of those: bands at 320 k-points) on 16 vCPUs, summing to 6.8 min.", "BoltzTraP2, band interpolation and Boltzmann transport, 4 runs (14 atoms, 18 bands): from 6 s (113 irreducible k-points) to 37 s (2,194 irreducible k-points) on 4 vCPUs (AMD EPYC), summing to 64 s.", "Together these used 1.9 vCPU-hours."]}}